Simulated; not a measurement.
{"formula": "SrAg2CoF8", "space_group": "P1", "property": "a calculation that gave no result", "of": {"calculation": "a slab", "settings": {"faces": 3, "most_electrons": 3000, "hybrid_electrons": 1200, "states": true, "thickness": 12, "hybrid": true}, "face": "(0 1 0)", "cut": "2 of 2"}, "method": {"name": "a slab, for the crystal as relaxed in r²SCAN+U (U = 2.3 eV on Co)", "program": "dft"}, "notes": ["The remaining notes are on the crystal's structure and ground state.", "r²SCAN+U can choose the wrong magnetic order, or give one to a crystal that really has none.", "With a U, an order of the d orbitals can distort a crystal far more than it really does."], "caution": "The crystal's structure or ground state is in some doubt; see the notes after the results.", "structure": {"cell": {"a": 5.409, "b": 5.443, "c": 6.482, "alpha": 110.43, "beta": 110.88, "gamma": 91.14}, "sites": [["Ag", "1a", 0, 0, 0], ["Ag", "1a", 0.2626, 0.7435, 0.5004], ["Sr", "1a", 0.5298, 0.4799, 0.0011], ["Co", "1a", 0.7592, 0.2446, 0.5005], ["F", "1a", 0.0933, 0.2242, 0.7144], ["F", "1a", 0.1961, 0.6767, 0.1563], ["F", "1a", 0.3221, 0.8098, 0.8432], ["F", "1a", 0.4332, 0.2735, 0.2784], ["F", "1a", 0.5972, 0.0835, 0.6664], ["F", "1a", 0.7229, 0.5708, 0.719], ["F", "1a", 0.7857, 0.9123, 0.2866], ["F", "1a", 0.9239, 0.4122, 0.3414]], "relaxed_in": "r²SCAN+U (U = 2.3 eV on Co)", "starting_structure": "a calculated one from the Alexandria database"}, "ground_state": {"method": "r²SCAN+U", "program": "dft", "energy_above_hull_meV_per_atom": 26, "magnetic_order": "antiferromagnetic", "kind_of_order_is_decided_in_this_method": false}, "notes_on_the_results": {"notes": ["The slab of (0 1 0) gave no values. A run needed more time or memory than it was given.", "The remaining notes are on the crystal's structure and ground state.", "The crystal's structure is within 0.1 Å of space group C2.", "The crystal's relaxation began in space group I-4 with 12 atoms in the primitive cell, and didn't keep that symmetry.", "The magnetic order is undecided, since the states that were compared may fill their orbitals differently.", "Against the structure on which the magnetic orders were first compared, the lowest one's relaxation strains the crystal by up to 5.5% and shifts atoms by up to 1.09 Å.", "The crystal has moments on Ag, which has no U, and in our tests on such compounds the gap in r²SCAN+U was typically a third of HSE06's."]}, "run_times": {"this_calculation": ["The learned potential PET-OMat, first guess at the structure, which DFT may not use (24 atoms): 5 s on 4 vCPUs (AMD EPYC).", "The learned potential PET-OMat, screening and relaxations of candidate slabs, 3 runs (at most 96 atoms): from 2.5 min (1 face) to 6.4 min (13 faces) on 16 vCPUs, summing to 12 min.", "r²SCAN+U single point, 21 runs (spin-polarised): from 46 s (24 atoms, 105 k-points) to 52 min (144 atoms, 10 k-points, cell with vacuum) on 16 vCPUs, summing to 4.2 h.", "r²SCAN+U single point, 4 runs (spin-polarised, cell with vacuum): from 16 min (120 atoms, 54 k-points) to 62 min (144 atoms, 36 k-points) on 32 vCPUs (Intel Xeon), summing to 2.4 h.", "r²SCAN+U relaxation in a fixed cell, 15 runs (spin-polarised): from 2.6 min (24 atoms, 110 k-points, 6 steps) to 38 min (144 atoms, 8 k-points, cell with vacuum, 9 steps) on 16 vCPUs (Intel Xeon), summing to 3.6 h.", "r²SCAN+U relaxation in a fixed cell, 2 runs (spin-polarised, cell with vacuum): 26 min (120 atoms, 24 k-points, 8 steps) and 68 min (144 atoms, 18 k-points, 17 steps) on 32 vCPUs (Intel Xeon).", "r²SCAN+U single point with band energies, 4 runs (spin-polarised): from 13 s (24 atoms, 24 k-points, bands at 1 k-point) to 24 min (144 atoms, 10 k-points, bands at 17 k-points, cell with vacuum) on 16 vCPUs (Intel Xeon), summing to 45 min.", "r²SCAN+U single point with band energies, 2 runs (bands at 17 k-points, spin-polarised, cell with vacuum): 21 min (120 atoms, 54 k-points) and 25 min (144 atoms, 36 k-points) on 32 vCPUs (Intel Xeon).", "HSE06 single point with band energies (24 atoms, 24 k-points, bands at 1 k-point, spin-polarised): 1.8 min on 16 vCPUs (Intel Xeon).", "HSE06 single point, with its SCF unconverged (48 atoms, 16 k-points, spin-polarised, cell with vacuum): 23 min on 16 vCPUs (Intel Xeon).", "HSE06 single point, with its SCF unconverged (72 atoms, 8 k-points, spin-polarised, cell with vacuum): 34 min on 32 vCPUs (Intel Xeon).", "HSE06 single point, unfinished (48 atoms, 16 k-points, spin-polarised, cell with vacuum): 20 h on 16 vCPUs (Intel Xeon).", "HSE06 single point, unfinished (72 atoms, 8 k-points, spin-polarised, cell with vacuum): 7.5 h on 32 vCPUs (Intel Xeon).", "r²SCAN+U single point, out of memory (144 atoms, 48 k-points, spin-polarised, cell with vacuum): 77 s on 32 vCPUs (Intel Xeon).", "Together these used 878 vCPU-hours."]}}